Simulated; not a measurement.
{"formula": "Cs3Nd2HoTe6", "space_group": "C2/m", "property": "electric field gradients and quadrupole couplings", "method": {"name": "r²SCAN+rVV10", "program": "our DFT code", "known_error": "In our tests on 74 crystals, 83 quadrupole couplings of various elements lay typically 10% from the measured ones, and within 25% four times in five, though small ones can be far off."}, "notes": ["The gradients are for atoms at rest. Vzz is the tensor's principal value of largest size. A coupling is the size of eQVzz/h, for the isotope's tabulated quadrupole moment Q (Stone, IAEA, INDC(NDS)-0833, 2021). A site's number counts its element's sites in the structure's order.", "Spin–orbit coupling is left out, which can move the gradients at and beside Te. In our tests it moved some heavy elements' by next to nothing, and Bi's in Bi₂Se₃ by over half.", "Any hyperfine field from the 4f moments of Nd and Ho is left out.", "The remaining notes are on the crystal's structure and ground state.", "Nd and Ho are calculated as trivalent, with their 4f electrons held in the core, so those moments and levels are left out. Their PAW files are pslibrary's, regenerated with an added f projector that was set by agreement with VASP.", "The gap in r²SCAN+rVV10 is typically 20 to 30% too narrow, by our tests.", "With spin–orbit coupling a gap in r²SCAN+rVV10 is usually too narrow, so it needn't be nearer the real one than the gap without.", "The ground state's values with spin–orbit coupling are our DFT code's without it, plus the changes that VASP finds in r²SCAN, since our DFT code can't add it with our PAW files that hold 4f electrons in the core."], "caution": "The crystal's structure or ground state is in some doubt; see the notes after the results.", "values": {"sites": {"Cs1": {"Vzz_1e21_V_per_m2": -9.67, "asymmetry": 0.02, "Vzz_axis": "at 42° to its shortest bond (to Te)", "isotope": "133Cs", "quadrupole_coupling_size_MHz": 0.802, "highest_NQR_line_MHz": 0.172}, "Cs2": {"Vzz_1e21_V_per_m2": -9.61, "asymmetry": 0.02, "Vzz_axis": "at 42° to its shortest bond (to Te)", "isotope": "133Cs", "quadrupole_coupling_size_MHz": 0.797, "highest_NQR_line_MHz": 0.171}, "Nd": {"Vzz_1e21_V_per_m2": null}, "Ho": {"Vzz_1e21_V_per_m2": null}, "Te1": {"Vzz_1e21_V_per_m2": 1.47, "asymmetry": 0.04}, "Te2": {"Vzz_1e21_V_per_m2": 1.42, "asymmetry": 0.31}}}, "structure": {"cell": {"a": 7.923, "b": 13.723, "c": 9.256, "beta": 106.59}, "sites": [["Cs", "2a", 0, 0, 0], ["Cs", "4g", 0, 0.33, 0], ["Nd", "4h", 0, 0.1663, 0.5], ["Ho", "2d", 0, 0.5, 0.5], ["Te", "4i", 0.2409, 0, 0.6959], ["Te", "8j", 0.227, 0.3377, 0.6943]], "relaxed_in": "r²SCAN+rVV10", "starting_structure": "a calculated one from the Alexandria database"}, "ground_state": {"method": "r²SCAN+rVV10", "program": "our DFT code", "energy_above_hull_meV_per_atom": 3, "magnetic_order_without_4f_moments": "none"}, "notes_on_the_results": {"notes": ["In 10²¹ V/m², Vzz comes out as +1.22 (asymmetry 0.14) at Nd and +0.41 (asymmetry 0.34) at Ho. That isn't given as a value, since the 4f electrons are frozen as a round shell, which leaves out their own gradient.", "The remaining notes are on the crystal's structure and ground state.", "The ground state's band edges weren't searched for again with spin–orbit coupling, so its gap with that may be too wide."]}, "run_times": {"this_property": ["Our DFT code, r²SCAN+rVV10 single point with electric field gradients (12 atoms, 100 k-points): 30 s on 16 vCPUs (Intel Xeon)."]}}